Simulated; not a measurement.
{"what": "One He atom of 25 eV hits bare Mo(110), along the normal, as an ion from a plasma would", "aimed_at": "point 1 of an evenly scattered sequence", "series": "Other records change one of the energy, the projectile, the angle, the aim and the surface.", "method": "Born–Oppenheimer dynamics on r²SCAN forces from plane-wave PAW DFT in VASP, at a cutoff of 400 eV, with the PAW files Mo_sv_GW and He_GW, the Γ point, Gaussian smearing of 0.2 eV and no dipole correction. Our script moved the atoms by velocity Verlet, with a varying time step. The slab was relaxed in r²SCAN, to forces of 0.03 eV/Å, and starts at rest, with no thermal or zero-point motion. The He arrives as a neutral atom with 25 eV far from the surface, and stands for an ion that has been neutralised on its way in. The atoms at the slab's back are on weak springs, with friction and a mass of at least 16 daltons, so that they take up the shock as a deep solid would. Atoms over 5.4 Å to the side of the first contact have a weaker friction, which takes up what would have spread sideways, unless the projectile has touched them or they're off their sites. Spin-polarised states are tried as atoms come loose, but only for H and for those with two or more unpaired electrons when free, and not always for fast ones, which can be taken out from 1 Å beyond a bond's length. If a trial's state is lower, and the atom or group that gains the moment is loose, that gets the difference back as motion, having been pulled back by too high a state. Otherwise the difference is lost. Whatever comes clear of the slab is taken out of the cell, and its energy is corrected for the rest of its way by calculating it and the slab apart. The run ends 60 fs after the last atom had 1 eV or was on its way out, or at a limit of time or steps. It goes on for up to 510 fs after the hardest collision while a halogen, or a projectile heavier than He, is driven in and most of the energy is potential, since it may then rebound. If a bond has changed, an atom other than H is over 2 Å from its place, or the slab has gained or lost an atom, it's then relaxed with its back held, which is a sudden quench.", "surface": "The slab was cut from the bulk crystal, with 5 atomic layers. The lowest 2 are held at the bulk's places. For this impact it was repeated sideways, to 2.17 times the area. The cell is Mo₁₃₀, over 182 Å², and 8.8 Å thick. Here only 26 atoms count as its back, and the rest are free.", "known_errors": "This is one trajectory, and no yield or mean. The first collision changes smoothly with the aim and the energy, but what leaves and what damage stays can change wholly with a shift of a few tenths of an Å, as a real surface's vibrations would bring. The surface is undamaged, where one under a plasma is soon disordered. The electrons stay in their ground state, so an ion's neutralisation energy and any heating of the electrons are left out. Along the part of its path that lies no more than 1 Å outside the slab, Lindhard and Scharff's formula puts the projectile's loss to them at 4.9 eV (19% of its energy), which is only a rough guide for so slow an atom. The usual cells' sizes and frictions were tested with the learned potential NEP89 and a ZBL repulsion, on 780 impacts of Ar at 25 to 75 eV on 13 surfaces, against cells of about 800 to 1,500 atoms, which for the amorphous ones were wider but no deeper. The projectile's fate was the same in 97%, and the energy that it kept differed by a mean 0.4% of the impact's. Where either cell lost an atom off its top, both lost as many in about 70%. The counts of broken bonds differed by 28% of their mean. In r²SCAN this method passed our check against measured scattering and trapping of noble gases on Pt and W, which doesn't test damage or sputtering. For Xe of 4 to 14 eV on Pt(111), the 89 of 96 trajectories that left at the measured angles lost a mean 47% of their energy, against 53% measured at 800 K (Rettner, Barker and Bethune, Phys. Rev. Lett. 67, 2183 (1991), read off a later replot). Their mean error was 11% of the loss, and 34% of its larger changes, of which 94% had the right sign. That met the mark that we had set beforehand. Of He atoms of 8, 15 and 25 eV on W(100), in a narrower cell of 64 atoms with the c(2×2) reconstruction, 0 of 32, 4 of 32, 9 of 32 weren't reflected, which a thin slab and a short run overstate, against 1%, 6%, 20% measured (van Gorkum and Kornelsen, Radiat. Eff. 52, 25 (1980)). That met the mark that we had set beforehand.", "depths": "Depths count down from the host's top, which is the highest atom of its own elements in the slab at rest, outside any loose molecule, and are negative above that. Bonds are judged by distance.", "first_atoms_near_the_line_of_flight_in_r²SCAN": [{"atom": "Mo", "depth_Å": 0.0, "off_the_line_by_Å": 0.87, "bonded_to": "10 Mo", "its_shortest_bond_Å": 2.64, "Bader_charge_e": -0.06}, {"atom": "Mo", "depth_Å": 2.12, "off_the_line_by_Å": 0.84, "bonded_to": "14 Mo", "its_shortest_bond_Å": 2.64, "Bader_charge_e": 0.06}, {"atom": "Mo", "depth_Å": 4.37, "off_the_line_by_Å": 0.87, "bonded_to": "14 Mo", "its_shortest_bond_Å": 2.72, "Bader_charge_e": 0.02}, {"atom": "Mo", "depth_Å": 6.62, "off_the_line_by_Å": 0.84, "bonded_to": "14 Mo", "its_shortest_bond_Å": 2.64, "Bader_charge_e": 0.05}], "outcome_in_r²SCAN": "The He is reflected, and keeps 4.99 eV (20.0% of its energy). Nothing else leaves within 424 fs. No bond is left broken or new.", "the_trajectory_in_r²SCAN": {"fs": 424, "steps": 304, "the_projectile's_greatest_depth_Å": 1.76, "its_closest_approaches_Å": {"Mo": 1.1}, "what_came_clear": [{"what": "He", "through": "the top", "clear_after_fs": 225, "kinetic_energy_far_away_eV": 4.99, "degrees_from_the_normal": 20, "turned_by_degrees": 160, "cost_of_the_rest_of_its_way_when_taken_out_eV": 0.0}], "greatest_kinetic_energy_of_one_of_the_slab's_atoms_eV": {"Mo": {"in_the_trajectory": 2.23, "from_a_head-on_collision_of_two_free_atoms": 3.84}}, "where_the_energy_is_at_the_end_eV": {"the_motion_of_all_that_left": 4.99, "the_motion_of_all_that_stayed": 6.14, "potential_energy": 6.38, "taken_up_by_friction": 7.55, "lost_by_the_total's_error": -0.06}, "some_steps": {"columns": ["fs", "the projectile's depth, Å", "its kinetic energy, eV", "its nearest atom, Å", "the slab's kinetic energy, eV", "the potential energy, eV"], "rows": [[0.4, -3.32, 24.97, "Mo 3.43", 0.0, 0.03], [2.2, -2.67, 24.86, "Mo 2.81", 0.0, 0.13], [4.1, -2.02, 24.53, "Mo 2.20", 0.0, 0.46], [6.0, -1.37, 23.15, "Mo 1.62", 0.0, 1.83], [8.1, -0.74, 14.24, "Mo 1.16", 0.09, 10.74], [10.6, -0.28, 17.43, "Mo 1.37", 0.87, 6.64], [12.8, 0.02, 17.63, "Mo 1.52", 1.07, 6.28], [15.1, 0.32, 14.29, "Mo 1.30", 1.26, 9.47], [46.3, 1.38, 9.97, "Mo 1.53", 4.62, 10.39], [50.6, 1.57, 0.57, "Mo 1.10", 4.59, 19.93], [86.5, 0.55, 2.81, "Mo 1.38", 4.65, 17.55], [154.8, 0.45, 2.23, "Mo 1.76", 6.64, 15.42], [223.4, -4.1, 4.99, "Mo 3.68", 7.13, 10.64], [268.3, null, null, null, 7.45, 9.01], [394.3, null, null, null, 7.39, 5.79]]}}, "the_hardest_collision": {"about": "The step with the greatest force on the projectile, before anything had left. Its potential energy counts from the slab at rest and the projectile far away, and is a single point in each method on r²SCAN's structures. ", "fs": 50.6, "depth_Å": 1.57, "nearest_atom": "Mo", "distance_Å": 1.1, "r²SCAN_force_eV_per_Å": 50.0, "the_projectile's_kinetic_energy_eV": 0.57, "potential_energy_eV": {"r²SCAN": 19.93, "r²SCAN+rVV10": 19.9, "PBEsol": 19.03, "RPBE": 20.12}, "the_methods'_spread": "1.09 eV, which is 4% of the impact's energy"}, "starting_structure": {"about": "36 atoms at and beneath the first contact, relaxed in r²SCAN. All places are in Cartesian Å, with x and y from the aim, and z from the host's top. The line of flight crosses x = y = 0 at z = 2.00.", "cell": [[8.532, -10.725, 0.0], [13.745, 4.022, 0.0], [0.0, 0.0, 22.8]], "atoms": ["Mo -0.59 -0.64 0.00", "Mo -0.11 2.04 0.00", "Mo 2.26 0.70 0.00", "Mo 1.78 -1.98 0.00", "Mo -2.95 0.70 0.00", "Mo -1.06 -3.32 0.00", "Mo -3.43 -1.98 0.00", "Mo -2.48 3.38 0.00", "Mo 2.73 3.38 0.00", "Mo 4.63 -0.64 0.00", "Mo 0.36 4.72 0.00", "Mo 1.31 -4.66 0.00", "Mo 4.15 -3.32 0.00", "Mo 5.10 2.04 0.00", "Mo -5.33 2.04 0.00", "Mo 0.84 0.03 -2.12", "Mo -1.53 1.37 -2.12", "Mo -2.01 -1.31 -2.12", "Mo 0.36 -2.65 -2.12", "Mo 1.31 2.71 -2.12", "Mo 3.21 -1.31 -2.12", "Mo 3.68 1.37 -2.12", "Mo -1.06 4.05 -2.12", "Mo -4.38 0.03 -2.12", "Mo -2.48 -3.99 -2.12", "Mo -3.90 2.71 -2.12", "Mo 2.73 -3.99 -2.12", "Mo -0.11 -5.33 -2.12", "Mo -4.85 -2.65 -2.12", "Mo -0.59 -0.64 -4.37", "Mo -0.11 2.04 -4.37", "Mo 2.26 0.70 -4.37", "Mo 1.78 -1.98 -4.37", "Mo -2.96 0.70 -4.37", "Mo -1.06 -3.32 -4.37", "Mo -3.43 -1.98 -4.37"]}, "run_times": ["r²SCAN relaxation in VASP, 2 runs (130 atoms): 4,029 to 4,378 s each on 32 vCPUs (AMD EPYC).", "single points of a free atom or molecule in VASP, in several spin states (r²SCAN) (1 atoms): 33 s on 16 vCPUs (AMD EPYC).", "a leg of a r²SCAN trajectory in VASP, 7 runs (131 atoms): 3,621 to 12,440 s each on 32 vCPUs (AMD EPYC).", "single points in VASP (r²SCAN, r²SCAN+rVV10, PBEsol, RPBE), 2 runs (130 to 131 atoms): 1,993 to 2,795 s each on 32 vCPUs (AMD EPYC).", "single points of a free atom or molecule in VASP, in several spin states (r²SCAN, r²SCAN+rVV10, PBEsol, RPBE) (1 atoms): 79 s on 16 vCPUs (AMD EPYC).", "r²SCAN single point in VASP, with Bader's charges by critic2 (130 atoms): 1,314 s on 32 vCPUs (AMD EPYC)."]}